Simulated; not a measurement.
{"formula": "Cs3CeY2S6", "space_group": "C2/m", "property": "refractive index and optical absorption", "method": {"name": "r²SCAN+rVV10 by independent particles, moved to HSE06's gap, without excitons, local fields, phonons or spin–orbit coupling", "program": "dft", "known_error": "We have no test on magnets, and in our tests on 54 other crystals with direct gaps over 1.2 eV, it missed the refractive index measured below the gap by 3% on average."}, "notes": ["Spin–orbit coupling, which is left out, splits a partly filled f shell, and may change the gap and this spectrum markedly.", "The onsets share the error of HSE06's gap. We have no test on such magnets, and in our tests on 44 magnetic insulators of 3d metals HSE06 missed the measured gap by 0.7 eV on average.", "Coordinates of k are in the reciprocal axes of the conventional cell.", "The remaining notes are on the crystal's structure and ground state.", "r²SCAN leaves the 4f electron of trivalent Ce at the Fermi level, which can make an insulator a metal. A partly filled 4f shell has several states in r²SCAN, and a calculation can end in one that is up to 0.1 eV per atom above the lowest.", "Beside the open 4f shell of trivalent Ce, Eu or Yb, the gap in r²SCAN+rVV10 usually opens at the 4f levels, and was 4 to 8 times too narrow in our tests on five oxides.", "r²SCAN+rVV10 can choose the wrong magnetic order, or give one to a crystal that really has none."], "caution": "Some of these results are doubtful; see the notes after them.", "values": {"refractive_index_at_long_wavelengths": 2.01, "electronic_permittivity": 4.04, "refractive_index_at_589_nm": 2.06, "refractive_index_at_589_nm_by_polarisation": {"perpendicular to the ab plane": 2.02, "along b": 2.08, "along a": 2.08}, "birefringence_at_long_wavelengths": 0.048, "birefringence_at_589_nm": 0.056, "abbe_number": 26, "onset_of_direct_absorption_at_1_per_μm_eV": 3.21, "onset_above_band_gap_eV": 0.43, "onset_of_direct_absorption_at_10_per_μm_eV": 5.27, "direct_absorption_at_589_nm_per_μm": 0, "efficiency_of_an_ideal_solar_cell_0.5_μm_thick_by_direct_absorption_percent": 3.2}, "structure": {"cell": {"a": 7.149, "b": 12.382, "c": 8.37, "beta": 106.55}, "sites": [["Cs", "2a", 0, 0, 0], ["Cs", "4g", 0, 0.3353, 0], ["Ce", "2d", 0, 0.5, 0.5], ["Y", "4h", 0, 0.1668, 0.5], ["S", "4i", 0.2184, 0, 0.684], ["S", "8j", 0.2332, 0.3285, 0.6848]], "relaxed_in": "r²SCAN+rVV10", "starting_structure": "a calculated one from the Alexandria database"}, "ground_state": {"method": "r²SCAN+rVV10", "program": "dft", "energy_above_hull_meV_per_atom": 6, "magnetic_order": "ferromagnetic", "kind_of_order_is_decided_in_this_method": false}, "notes_on_the_results": {"notes": ["Every transition is moved up by 2.19 eV, which makes the least direct gap 2.78 eV, as in HSE06. That is also its band gap.", "The transition across r²SCAN+rVV10's least direct gap, at the zone-boundary point k = (0, 1, 0), is forbidden or nearly so: its Kane energy 2|p|²/m is under 0.01 eV. The first transition at that point whose mean Kane energy is 1 eV or more lies 2.41 eV higher.", "Direct absorption that is under 1 per μm, but can still matter in a thick piece, begins at the least direct gap of 2.78 eV.", "Some polarisation reaches 1 per μm at 3.18 eV, but from 3.37 to 5.10 eV none does, and only at 5.16 eV do they all. The first polarisation lies along b and the last at 17° from a, 90° apart. In between, the strongest absorption falls back to 0.20 per μm, at 4.42 eV.", "Up to 10 eV, the mean ε₂, smoothed by 0.1 eV, has peaks of 4.9 at 6.3 eV and 8.3 at 9.3 eV.", "Sunlight (AM1.5G) offers 3.3 mA/cm² above the band gap of 2.78 eV, of which a film 500 nm thick on a mirror, with no reflection at its front, absorbs 1.4. With only the radiative loss of a perfect absorber with that gap, a film's efficiency would be 3.2%. That is as uncertain as the absorption near the edge.", "The shift exceeds the gap that it corrects, so the strength of the absorption near the edge is uncertain. Where that absorption is strong, the index is uncertain too, even at long wavelengths. In a magnet one shift for all transitions is crude, and those within an ion's own shell, which colour many such crystals, are missing. r²SCAN+rVV10 misplaces the f levels of Ce, so the transitions from or to them are unreliable.", "A weaker band lies below the main absorption, and the onset at 1 per μm may be either's.", "The remaining notes are on the crystal's structure and ground state.", "The magnetic order is undecided, since the lowest states are too close to rank with confidence. The spins lie 7.1 Å or more apart and hardly couple, so they would be paramagnetic at all but the lowest temperatures."]}, "run_times": {"this_property": ["HSE06 single point with band energies (12 atoms, 3×3×3 k-mesh, bands at 5 k-points, spin-polarised): 3.6 min on 16 vCPUs (AMD EPYC).", "r²SCAN+rVV10 single point with independent-particle optics, 2 runs (12 atoms, 108 k-points, spin-polarised): 31 s (1 k-point for the optics, 42 empty bands) and 4.6 min (85 empty bands, k·p interpolation between the k-points) on 16 vCPUs (AMD EPYC).", "Together these used 2.3 vCPU-hours."]}}